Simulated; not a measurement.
{"formula": "RbPbPS4", "space_group": "P2_12_12_1", "property": "Seebeck coefficient against doping and temperature", "of": {"carriers": "holes"}, "method": {"name": "Boltzmann equation at a constant relaxation time, on r²SCAN's bands with spin–orbit coupling and without rVV10", "program": "The DFT code and BoltzTraP2 26.3.1", "known_error": "In our only tests with gaps over 1 eV in r²SCAN, on three oxides and TiCoSb, whose gaps reach 2.2 eV, it fell short of all 14 measured coefficients, typically by a third. Our checks add no k-points between the lines that a note describes, so a value can occasionally be off by several times what they show, above all where many bands cross near an edge, as in a supercell."}, "notes": ["Each mass is that of one parabolic band with as many holes and the same conductivity or Seebeck coefficient.", "While one sign of carrier conducts, the coefficient depends on how the relaxation time changes with energy, and not on its length. The second set of values has scattering in proportion to the density of states, which in doped crystals missed measurements by more, nearly always falling short, and sometimes had the wrong sign.", "Doping only moves the Fermi level in the static crystal's bands, which is crude at 10²¹ per cm³. Phonon drag and polarons are left out, and whether the crystal can be so doped or so heated isn't calculated.", "The remaining notes are on the crystal's structure and ground state.", "The gap in r²SCAN+rVV10 is typically 20 to 30% too narrow, by our tests.", "With spin–orbit coupling a gap in r²SCAN+rVV10 is usually too narrow, so it needn't be nearer the real one than the gap without."], "caution": "Some of these results are doubtful; see the notes after them.", "structure": {"cell": {"a": 6.435, "b": 6.712, "c": 17.191}, "sites": [["Rb", "4a", 0.0114, 0.0045, 0.0423], ["Pb", "4a", 0.2117, 0.5262, 0.7302], ["P", "4a", 0.2191, 0.0114, 0.3476], ["S", "4a", 0.0438, 0.5062, 0.0866], ["S", "4a", 0.098, 0.7502, 0.8745], ["S", "4a", 0.1114, 0.2411, 0.8675], ["S", "4a", 0.1511, 0.0336, 0.2304]], "relaxed_in": "r²SCAN+rVV10", "starting_structure": "a measured one from the Crystallography Open Database"}, "values": {"net_doping_per_cm3": [1e+18, 1e+19, 1e+20, 1e+21], "seebeck_coefficient_microvolt_per_K": {"300 K": [717, 519, 322, 135], "600 K": [785, 586, 388, 192], "900 K": [816, 618, 419, 221]}, "seebeck_coefficient_with_scattering_by_density_of_states_microvolt_per_K": {"300 K": [688, 490, 294, 117], "600 K": [770, 572, 374, 183], "900 K": [809, 611, 412, 217]}, "seebeck_coefficient_by_axis_microvolt_per_K": {"a": {"300 K": [708, 510, 312, 120], "600 K": [757, 558, 360, 159], "900 K": [786, 588, 389, 190]}, "b": {"300 K": [720, 522, 325, 140], "600 K": [795, 596, 398, 204], "900 K": [826, 627, 429, 230]}, "c": {"300 K": [null, null, null, null], "600 K": [null, null, null, null], "900 K": [null, null, null, null]}}, "conductivity_over_relaxation_time_1e18_per_ohm_m_s": {"300 K": [0.0076, 0.076, 0.75, 6.7], "600 K": [0.0062, 0.062, 0.61, 5.8], "900 K": [0.0054, 0.054, 0.53, 5.1]}, "conductivity_over_relaxation_time_by_axis_1e18_per_ohm_m_s": {"a": {"300 K": [0.007, 0.07, 0.69, 5.9], "600 K": [0.0049, 0.049, 0.48, 4.3], "900 K": [0.0037, 0.037, 0.37, 3.3]}, "b": {"300 K": [0.015, 0.15, 1.5, 14], "600 K": [0.013, 0.13, 1.3, 12], "900 K": [0.012, 0.12, 1.2, 12]}, "c": {"300 K": [null, null, null, null], "600 K": [null, null, null, null], "900 K": [null, null, null, null]}}, "fermi_level_below_the_valence_band_top_eV": {"300 K": [-0.16, -0.1, -0.04, 0.04], "600 K": [-0.37, -0.25, -0.13, 0.01], "900 K": [-0.59, -0.41, -0.23, -0.04]}, "conductivity_mass_in_electron_masses": {"300 K": [3.7, 3.7, 3.8, 4.2], "600 K": [4.6, 4.6, 4.6, 4.9], "900 K": [5.3, 5.3, 5.3, 5.5]}, "seebeck_mass_in_electron_masses": {"300 K": [5.7, 5.7, 5.6, 5.3], "600 K": [4.8, 4.8, 4.7, 4.5], "900 K": [4.1, 4.1, 4.0, 3.8]}, "highest_power_factor_over_relaxation_time_1e10_W_per_m_K2_s": {"300 K": 13, "600 K": 21, "900 K": 25}, "doping_at_that_power_factor_per_cm3": {"300 K": 7e+20, "600 K": 1e+21, "900 K": 1e+21}, "seebeck_coefficient_at_that_power_factor_microvolt_per_K": {"300 K": 167, "600 K": 192, "900 K": 221}, "gap_of_these_bands_eV": 2.41}, "ground_state": {"method": "r²SCAN+rVV10", "program": "dft", "energy_above_hull_meV_per_atom": 0, "magnetic_order": "none"}, "notes_on_the_results": {"notes": ["The bands have a gap of 2.41 eV, against a gap of 2.72 eV without spin–orbit coupling.", "The sums count the calculated bands' states within 1.2 eV of the band edges, with BoltzTraP2's limit on the Fermi function's argument (fd._FD_XMAX) set to 60. For the second set, our script finds the mean squared velocity at each energy in bins of 0.005 meV, on up to eight randomly shifted k-meshes.", "BoltzTraP2 interpolated the bands from 333 k-points that symmetry leaves distinct, and misses further points near the edges by about 2 meV. The crystal's lattice planes lie up to 17.2 Å apart, so each k-point near a band edge was put on a line of 16 across the zone, at right angles to those planes. As a check, the sums were repeated with lines of half as many, and with a Fourier series that is smoother from one line to the next, each time with other random shifts. That changes the given tables of Seebeck coefficients and conductivities by 2% or less, with a coefficient's size taken as at least 86 μV/K and at most 500. Any that it changes by over 5%, or doesn't give, is null, as is an axis's coefficient wherever its conductivity is. So is any mass or power factor that rests on one, or itself changes by over 10%, or whose best doping isn't settled.", "The values without an axis are for grains of all orientations side by side. It can conduct under 5% as well along c as it does at best, so the coefficient there is of little use.", "The highest power factor is sought among the dopings of 10¹⁷ to 10²¹ per cm³ that give the coefficient the carriers' own sign, and leave the Fermi level within 0.5 eV of the gap. At 600 and 900 K it is still rising at one of those limits."]}, "run_times": {"this_property": ["r²SCAN single point (28 atoms, 18 k-points): 22 s on 4 vCPUs (AMD EPYC).", "r²SCAN single point (28 atoms, 60 k-points): 22 s on 16 vCPUs (AMD EPYC).", "r²SCAN single point with band energies, 3 runs (28 atoms, 18 k-points): from 20 s (bands at 10 k-points) to 28 s (bands at 37 k-points) on 16 vCPUs (AMD EPYC), summing to 73 s.", "r²SCAN+SOC single point with band energies, 3 runs (28 atoms, 18 k-points): from 84 s (bands at 18 k-points) to 4.3 min (bands at 70 k-points) on 16 vCPUs (Intel Xeon), summing to 7.8 min.", "r²SCAN+SOC single point with band energies, 2 runs (28 atoms, 18 k-points, bands at 114 k-points): 3.5 to 4.9 min each on 16 vCPUs (Intel Xeon).", "BoltzTraP2, band interpolation and Boltzmann transport, 3 runs (28 atoms, 48 bands): from 22 s (180 irreducible k-points) to 39 s (333 irreducible k-points) on 4 vCPUs (AMD EPYC), summing to 96 s.", "Together these used 4.9 vCPU-hours."]}}